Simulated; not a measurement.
{"formula": "Sc4NbRu5", "space_group": "P4/mmm", "property": "Bader charges", "method": {"name": "r²SCAN, with Bader's analysis of the density", "program": "our DFT code", "known_error": "In our tests on over 100 crystals, our DFT code's and VASP's mean charges of an element differed by 0.01 e in the median, and by about 0.3 e at most, in perchlorates, where our DFT code's match a calculation with all the electrons."}, "notes": ["Sites are numbered by element in the order of the structure's list, and are given only where an element's atoms differ by 0.05 e or more.", "A Bader charge is not an oxidation state: in a salt it's usually smaller, and in an alloy it also counts how the atoms share the space.", "Our own script averages the atoms' charges, and gives any maximum of the density on a bond between two like atoms of a non-metal or metalloid to those atoms.", "Electrons between the atoms, as in an electride, count as an atom's unless the density has a maximum there."], "structure": {"cell": {"a": 3.179, "c": 16.025}, "sites": [["Sc", "2g", 0, 0, 0.2028], ["Sc", "2g", 0, 0, 0.4006], ["Nb", "1a", 0, 0, 0], ["Ru", "1d", 0.5, 0.5, 0.5], ["Ru", "2h", 0.5, 0.5, 0.0934], ["Ru", "2h", 0.5, 0.5, 0.2979]], "relaxed_in": "r²SCAN", "starting_structure": "a calculated one from the Alexandria database"}, "values": {"mean_charges_e": {"Sc": 1.49, "Nb": 1.25, "Ru": -1.44}, "charges_of_unlike_sites_e": {"Ru1": -1.51, "Ru2": -1.31, "Ru3": -1.53}, "mean_basin_volumes_Å3": {"Sc": 10.0, "Nb": 13.0, "Ru": 21.8}}, "ground_state": {"method": "r²SCAN", "program": "our DFT code", "energy_above_hull_meV_per_atom": 22, "magnetic_order": "none"}, "run_times": {"this_property": ["Our DFT code, r²SCAN single point with Bader charges (10 atoms, 512 k-points): 25 s on 4 vCPUs (AMD EPYC)."]}}